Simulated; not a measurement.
{"formula": "Mg5In2", "space_group": "Ibam", "property": "phonon spectrum", "method": {"name": "harmonic phonons by finite displacements in r²SCAN", "program": "The DFT code for the forces and phonopy 4.13 for the interpolation, with our own scripts for the force constants and sums", "known_error": "In our tests on crystals that r²SCAN makes metals without moments, the entropy at 298 K was typically 2% from the measured one and at worst 13% too low (13 crystals), the highest optical frequency at Γ, without any longitudinal shift, typically 4% and at worst 14% (14), and the zone's boundary wasn't tested."}, "notes": ["The force constants are from frozen waves at 5 distinct wavevectors, on a superlattice that is at least 12 Å across.", "The electrons are smeared by 0.15 eV, which weakens any anomaly that comes from the Fermi surface.", "The sums over the modes are given whether or not the crystal survives to each temperature, and leave out anharmonicity, thermal expansion and the electrons' part.", "The k-points can move a metal's low modes far: in our tests a denser mesh raised one by half in one metal, and made a large imaginary one real in another.", "An instability that the Fermi surface causes between the calculated wavevectors could be missed, as could a weak one to a uniform strain.", "The Debye temperature is that of a Debye spectrum with the same mean frequency, and can lie far from the usual one, which rests on the sound waves.", "The dispersion's lines are in the reciprocal axes of the conventional cell, and run from Γ up to the wave that doubles the primitive cell. A point with * is interpolated, which is least sure for the lowest branches, and can make a real mode imaginary.", "Wavevectors q are in the reciprocal axes of the conventional cell. After ≡ comes the shortest equivalent one."], "structure": {"cell": {"a": 7.311, "b": 14.091, "c": 6.216}, "sites": [["Mg", "4a", 0, 0, 0.25], ["Mg", "8g", 0, 0.2327, 0.25], ["Mg", "8j", 0.1642, 0.4115, 0], ["In", "8j", 0.2326, 0.622, 0]], "relaxed_in": "r²SCAN", "starting_structure": "a calculated one from the Materials Project"}, "values": {"has_imaginary_modes": false, "highest_frequency_cm-1": 280, "optical_frequencies_at_gamma_cm-1": [39, 58, 76, 78, 79, 83, 90, 94, 97, 111, 115, 120, 123, 126, 129, 136, 141, 156, 160, 162, 162, 163, 179, 180, 181, 182, 193, 194, 205, 208, 208, 223, 226, 242, 243, 254, 264, 276, 280], "frequencies_at_zone_boundary_cm-1": {"q = (1/2, 1/2, 0)": [44, 53, 54, 64, 70, 72, 73, 75, 81, 86, 90, 94, 109, 115, 123, 130, 131, 132, 134, 138, 141, 156, 158, 161, 163, 172, 177, 182, 188, 194, 196, 202, 209, 215, 224, 227, 227, 234, 264, 273, 274, 275], "q = (0, 0, 1) ≡ (0, 1, 0)": [45, 48, 50, 60, 60, 73, 74, 77, 80, 81, 86, 103, 113, 114, 123, 126, 127, 130, 132, 145, 147, 147, 148, 165, 170, 170, 171, 188, 189, 191, 194, 194, 202, 207, 218, 224, 239, 253, 255, 273, 277, 278], "q = (0, 1/2, 1/2)": [47, 47, 65, 65, 72, 72, 75, 75, 88, 88, 92, 92, 120, 120, 129, 129, 130, 130, 148, 148, 150, 150, 160, 160, 173, 173, 179, 179, 196, 196, 208, 208, 216, 216, 231, 231, 233, 233, 250, 250, 255, 255], "q = (1/2, 0, 1/2)": [56, 56, 61, 61, 66, 66, 75, 75, 85, 85, 90, 90, 120, 120, 128, 128, 133, 133, 147, 147, 153, 153, 163, 163, 168, 168, 178, 178, 200, 200, 213, 213, 219, 219, 228, 228, 230, 230, 251, 251, 254, 254]}, "dispersion_cm-1": {"(ζ, 0, 0)": {"ζ = 0": [0, 0, 0, 39, 58, 76, 78, 79, 83, 90, 94, 97, 111, 115, 120, 123, 126, 129, 136, 141, 156, 160, 162, 162, 163, 179, 180, 181, 182, 193, 194, 205, 208, 208, 223, 226, 242, 243, 254, 264, 276, 280], "ζ = 1/2*": [43, 53, 54, 68, 68, 70, 73, 76, 80, 86, 91, 92, 110, 115, 123, 125, 125, 136, 137, 142, 149, 152, 157, 159, 164, 169, 175, 182, 192, 196, 199, 202, 203, 215, 223, 224, 226, 239, 263, 273, 274, 274], "ζ = 1": [45, 48, 50, 60, 60, 73, 74, 77, 80, 81, 86, 103, 113, 114, 123, 126, 127, 130, 132, 145, 147, 147, 148, 165, 170, 170, 171, 188, 189, 191, 194, 194, 202, 207, 218, 224, 239, 253, 255, 273, 277, 278]}, "(0, ζ, 0)": {"ζ = 0": [0, 0, 0, 39, 58, 76, 78, 79, 83, 90, 94, 97, 111, 115, 120, 123, 126, 129, 136, 141, 156, 160, 162, 162, 163, 179, 180, 181, 182, 193, 194, 205, 208, 208, 223, 226, 242, 243, 254, 264, 276, 280], "ζ = 1/2*": [27, 29, 48, 48, 56, 73, 75, 78, 82, 85, 90, 101, 111, 116, 124, 126, 126, 130, 130, 137, 150, 153, 164, 166, 167, 169, 176, 181, 187, 192, 196, 197, 207, 211, 219, 221, 241, 250, 253, 268, 276, 280], "ζ = 1": [45, 48, 50, 60, 60, 73, 74, 77, 80, 81, 86, 103, 113, 114, 123, 126, 127, 130, 132, 145, 147, 147, 148, 165, 170, 170, 171, 188, 189, 191, 194, 194, 202, 207, 218, 224, 239, 253, 255, 273, 277, 278]}, "(0, 0, ζ)": {"ζ = 0": [0, 0, 0, 39, 58, 76, 78, 79, 83, 90, 94, 97, 111, 115, 120, 123, 126, 129, 136, 141, 156, 160, 162, 162, 163, 179, 180, 181, 182, 193, 194, 205, 208, 208, 223, 226, 242, 243, 254, 264, 276, 280], "ζ = 1/2*": [46, 53, 59, 65, 68, 71, 77, 78, 85, 89, 92, 98, 113, 120, 127, 130, 133, 133, 144, 147, 149, 154, 156, 171, 172, 175, 177, 180, 190, 194, 206, 207, 219, 221, 228, 229, 233, 234, 247, 251, 254, 256], "ζ = 1": [45, 48, 50, 60, 60, 73, 74, 77, 80, 81, 86, 103, 113, 114, 123, 126, 127, 130, 132, 145, 147, 147, 148, 165, 170, 170, 171, 188, 189, 191, 194, 194, 202, 207, 218, 224, 239, 253, 255, 273, 277, 278]}}, "density_of_states": {"bin_width_cm-1": 20, "percent_of_modes": [0, 1, 6, 12, 9, 4, 13, 9, 10, 8, 9, 8, 6, 5]}, "mean_frequency_cm-1": 152, "mean_frequency_by_element_cm-1": {"Mg": 177, "In": 91}, "debye_temperature_of_the_mean_frequency_K": 292, "widest_gap_cm-1": 6, "branch_groups": [{"branches": 12, "range_cm-1": [0, 103], "kinetic_energy_percent": {"In": 79, "Mg": 21}}, {"branches": 30, "range_cm-1": [109, 280], "kinetic_energy_percent": {"Mg": 92}}], "zero_point_energy_meV_per_atom": 28.3, "vibrational_free_energy_meV_per_atom": {"50 K": 28, "100 K": 23, "200 K": 2, "298 K": -31, "600 K": -173, "1000 K": -421}, "vibrational_entropy_J_per_K_mol_atoms": {"50 K": 4.4, "100 K": 13.1, "200 K": 26.9, "298 K": 36.1, "600 K": 53.1, "1000 K": 65.7}, "isochoric_heat_capacity_J_per_K_mol_atoms": {"50 K": 8.3, "100 K": 16.8, "200 K": 22.3, "298 K": 23.7, "600 K": 24.6, "1000 K": 24.8}, "isochoric_specific_heat_at_298_K_J_per_g_K": 0.472, "mean_on_site_force_constant_N_per_m": {"Mg": 49, "In": 70}, "rms_displacement_along_one_axis_at_298_K_Å": {"Mg": 0.133, "In": 0.115}, "rms_displacement_along_one_axis_at_0_K_Å": {"Mg": 0.068, "In": 0.044}, "rms_displacement_by_axis_at_298_K_Å": {"Mg": {"a": 0.139, "b": 0.13, "c": 0.129}, "In": {"a": 0.108, "b": 0.121, "c": 0.116}}}, "ground_state": {"method": "r²SCAN", "program": "dft", "energy_above_hull_meV_per_atom": 0, "magnetic_order": "none"}, "notes_on_the_results": {"notes": ["The zone's boundary is listed only where a wave doubles the cell. The softest mode there has 71% of its kinetic energy on In and 29% on Mg."]}, "run_times": {"this_property": ["r²SCAN single point, 57 runs: from 30 s (14 atoms, 384 k-points) to 2.4 min (28 atoms, 192 k-points) on 16 vCPUs (AMD EPYC), summing to 86 min.", "phonopy, phonon spectrum and thermal properties from given force constants (14 atoms): 2 s on 4 vCPUs (AMD EPYC).", "phonopy, phonon density of states from given force constants (14 atoms): 1 s on 4 vCPUs (AMD EPYC).", "phonopy, phonon dispersion from given force constants (14 atoms): 1 s on 4 vCPUs (AMD EPYC).", "Together these used 23 vCPU-hours."]}}